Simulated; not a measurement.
{"formula": "Cu2InGaS4", "space_group": "I-4", "property": "point defect", "of": {"defect": "Si on Ga's site"}, "method": {"name": "HSE06 supercell at one k-point, with the atoms held where r²SCAN left them after a search in PBEsol, and corrected for its size", "program": "VASP 6.6.1, with our DFT code for the band gap and the permittivities, and pydefect 0.10.1 for the correction", "known_error": "Twenty donors' levels were 0.13 eV from measured ones on average, but the eight deeper than 0.1 eV were 0.3 off and the worst 1.2."}, "notes": ["Charges from +1 to −3 were calculated, in a supercell of 48 atoms whose images lie 10.1 Å apart. There, at one mean-value k-point, away from Γ, VASP relaxed 15 defect structures with PBEsol, and then, with r²SCAN, the best at each charge that the defect held. A relaxation stops, often at its first step in the second functional, once it is predicted to gain under 4 meV more in the first or 8 meV in the second, and that gain is counted. One that runs out of steps may have up to 50 meV left. The size correction (after Kumagai and Oba) uses a static permittivity of 10.3 to 10.9 by axis.", "Only the nearest neighbours are listed, so longer bonds may be left out.", "A shallow level's depth isn't the hybrid's own, since the model takes its mass and permittivity from the study in r²SCAN.", "The remaining notes are on the crystal's structure and ground state.", "r²SCAN puts Cu's and Ag's filled d levels too high, so such a compound's gap is typically 0.6 to 1.1 eV too narrow, and can close."], "values": {"host_band_gap_eV": 1.67, "stable_charges": [1, 0], "transition_levels": [{"charges": "+1/0", "above_valence_band_eV": 1.65, "below_conduction_band_eV": 0.02, "kind": "shallow donor"}]}, "structure": {"cell": {"a": 5.416, "c": 10.839}, "sites": [["Cu", "2a", 0, 0, 0], ["Cu", "2c", 0, 0.5, 0.25], ["In", "2b", 0, 0, 0.5], ["Ga", "2d", 0, 0.5, 0.75], ["S", "8g", 0.2342, 0.2363, 0.8685]], "relaxed_in": "r²SCAN", "starting_structure": "a calculated one from the Open Quantum Materials Database"}, "ground_state": {"method": "r²SCAN", "program": "our DFT code", "energy_above_hull_meV_per_atom": 4, "magnetic_order": "none"}, "notes_on_the_results": {"notes": ["VASP then ran HSE06 on two of the defect's structures and on the perfect cell, with the atoms held. Those are the states that were stable in r²SCAN or might become so, and the hybrid hasn't tested any other charge. The valence-band top is the perfect cell's highest level, moved by r²SCAN's step from its k-point to the true top, and the gap of 1.7 eV is HSE06's by our DFT code.", "As the Fermi level rises through the gap, the defect's charge goes from +1 to 0. (+1/0) is shallow: no deeper state of its electron was found, and a hydrogen-like model with a calculated band mass of 0.16 free-electron masses binds it by roughly 0.019 eV. No negative state was found to be stable in the gap.", "Counting from the valence-band top, the study from r²SCAN's energies, in the same gap, has (+1/0) shallow, about 0.019 eV from the conduction-band bottom by a hydrogen-like model.", "At a charge of +1, it has 4 S at 2.17 Å, where Ga had 4 S at 2.30 Å."]}, "run_times": {"this_property": ["Our DFT code, r²SCAN single point (8 atoms, 75 k-points): 11 s on 4 vCPUs (AMD EPYC).", "Our DFT code, HSE06 single point (8 atoms, 5×5×5 k-mesh): 37 s on 16 vCPUs (AMD EPYC).", "Our DFT code, r²SCAN single point with band energies (8 atoms, 128 k-points, bands at 4 k-points): 14 s on 4 vCPUs (AMD EPYC).", "Our DFT code, r²SCAN DFPT Γ-point phonons, permittivity and Born charges with their ground state (8 atoms, 245 k-points, further k-points of its own for the field's response): 67 s on 16 vCPUs (AMD EPYC).", "pydefect, finite-size charge corrections, 23 runs: 2 to 4 s each on 4 vCPUs, summing to 69 s.", "Its runs, timed or not, include those on the perfect crystal, and the semilocal search for the defect's structures."]}}